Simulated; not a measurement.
{"formula": "Cr2AlB2", "space_group": "Cmmm", "property": "surface energy and work function", "of": {"face": "(0 0 1)", "terminations": ["2 Cr, with AlB2 at 1.46 Å beneath it as cut", "AlB2, with 2 Cr at 1.46 Å beneath it as cut"]}, "method": {"name": "r²SCAN on a slab", "program": "dft"}, "notes": ["The cut breaks 37.4 Cr–B (2.16 to 2.18 Å), 24.9 Cr–Al (2.63 Å), 12.5 Cr–Cr (2.93 Å) and 6.2 Al–Al (2.93 Å) bonds per nm², for the two new faces together.", "The slab's two sides differ, so its energy and stress are their means, and any pair of numbers is in the order of the terminations.", "The slab is bare and stoichiometric. A learned potential (PET-OMat) chose its cut and starting positions, from which r²SCAN relaxed it, with its middle held.", "The remaining notes are on the crystal's structure and ground state.", "r²SCAN can give a metal moments that are too large, or that the real one lacks, and can choose the wrong order."], "caution": "Some of these results are doubtful; see the notes after them.", "structure": {"cell": {"a": 2.917, "b": 10.998, "c": 2.928}, "sites": [["Cr", "4i", 0, 0.1478, 0], ["Al", "2c", 0.5, 0, 0.5], ["B", "4j", 0, 0.2945, 0.5]], "relaxed_in": "r²SCAN", "starting_structure": "a calculated one from the Materials Project", "slab": {"atoms": 40, "thickness_A": 11.7, "surface_cell": {"a": 5.69, "b": 5.83, "gamma": 104.9}}}, "values": {"mean_surface_energy_J_per_m2": null, "work_function_eV": null}, "ground_state": {"method": "r²SCAN", "program": "dft", "energy_above_hull_meV_per_atom": 0, "magnetic_order": "antiferromagnetic"}, "notes_on_the_results": {"notes": ["The slab, or the cell that it's set against, may not have kept the crystal's state of spins and orbitals. So its figures are unreliable, and none is given as a value."], "on_the_method": {"known_error": "None applies, since it gives no value."}}, "run_times": {"this_property": ["The learned potential PET-OMat, first guess at the structure, which DFT may not use (10 atoms): 8 s on 4 vCPUs (AMD EPYC).", "The learned potential PET-OMat, screening and relaxations of candidate slabs, 4 runs: from 37 s (at most 96 atoms, 1 face) to 2.2 min (at most 96 atoms, 12 faces) on 16 vCPUs (AMD EPYC), summing to 4.7 min.", "r²SCAN relaxation in a fixed cell, 5 runs (spin-polarised, cell with vacuum): from 35 s (20 atoms, 81 k-points, 5 steps) to 3.3 min (80 atoms, 28 k-points, 7 steps) on 16 vCPUs, summing to 8.8 min.", "r²SCAN single point, 10 runs (spin-polarised): from 24 s (10 atoms, 2,352 k-points) to 4.4 min (80 atoms, 50 k-points, cell with vacuum) on 16 vCPUs (Intel Xeon), summing to 15 min.", "Together these used 7.6 vCPU-hours.", "These runs were for 5 cuts of its faces together."]}}